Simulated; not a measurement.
{"formula": "SrRh2", "space_group": "Fd-3m", "property": "surface energy and work function", "of": {"face": "(1 0 0)", "termination": "half a plane of Sr, with 2 Rh at 0.96 Å beneath it as cut"}, "method": {"name": "r²SCAN on a slab", "program": "dft", "known_error": "In our r²SCAN tests on four faces of Fe and Ni, work functions were 0.25 to 1.0 eV too low, and Fe's mean surface energy matched measurement; other magnets' are untested."}, "notes": ["The slab was started in the crystal's magnetic order, and no other was tried at the face.", "The surface stress is rough: in our test on one face of a metal, it went from 0.8 to 1.9 N/m with the mesh and the thickness.", "The cut leaves half of one plane on each side, and a face that ends in a whole plane can have very different values.", "The cut breaks 33.8 Sr–Rh (3.19 Å), 13.5 Rh–Rh (2.72 Å) and 6.8 Sr–Sr (3.33 Å) bonds per nm², for the two new faces together.", "The slab is bare and stoichiometric. A learned potential (PET-OMat) chose its cut and starting positions, from which r²SCAN relaxed it. A reconstruction may have been missed, and no other thickness was tried."], "caution": "The crystal's structure or ground state is in some doubt; see the notes after the results.", "structure": {"origin_choice": 2, "cell": {"a": 7.694}, "sites": [["Sr", "8a", 0.125, 0.125, 0.125], ["Rh", "16d", 0.5, 0.5, 0.5]], "relaxed_in": "r²SCAN", "starting_structure": "a measured one from the Crystallography Open Database", "slab": {"atoms": 36, "thickness_A": 11.5, "surface_cell": {"a": 7.69, "b": 7.69, "gamma": 90.0}}}, "values": {"surface_energy_J_per_m2": 1.39, "work_function_eV": 2.92, "tensile_surface_stress_averaged_over_directions_N_per_m": 1.1, "outer_atoms_move_out_from_slab_middle_A": {"Sr": 0.01}}, "ground_state": {"method": "r²SCAN", "program": "dft", "energy_above_hull_meV_per_atom": 0, "magnetic_order": "ferromagnetic"}, "notes_on_the_results": {"notes": ["Another cut of this face gives 1.42 J/m², as the mean of its two sides.", "Another cut of this face gives 1.34 J/m².", "The remaining notes are on the crystal's structure and ground state.", "DFT often gives a metal weak moments that the real one lacks, so this one's may not be real."]}, "run_times": {"this_property": ["The learned potential PET-OMat, first guess at the structure, which DFT may not use (6 atoms): 10 s on 4 vCPUs (AMD EPYC).", "The learned potential PET-OMat, screening and relaxations of candidate slabs, 3 runs (at most 96 atoms): from 27 s (1 face) to 2.8 min (7 faces) on 16 vCPUs (AMD EPYC), summing to 3.9 min.", "r²SCAN relaxation in a fixed cell, 10 runs (spin-polarised, cell with vacuum): from 60 s (18 atoms, 49 k-points, 4 steps) to 4.8 min (36 atoms, 25 k-points, 7 steps) on 16 vCPUs (Intel Xeon), summing to 30 min.", "r²SCAN single point, 10 runs (spin-polarised): from 41 s (18 atoms, 100 k-points, cell with vacuum) to 5.2 min (24 atoms, 80 k-points, cell with vacuum) on 16 vCPUs, summing to 29 min.", "r²SCAN single point, 3 runs (6 atoms, spin-polarised): from 2.0 min (1,500 k-points) to 2.6 min (1,920 k-points) on 4 vCPUs (Intel Xeon), summing to 6.8 min.", "Together these used 17 vCPU-hours.", "These runs were for 7 cuts of its faces together."]}}